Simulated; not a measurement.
{"formula": "HfZrPd2Au2In2", "space_group": "P-4m2", "property": "electric field gradients and quadrupole couplings", "method": {"name": "r²SCAN", "program": "dft", "known_error": "In our tests on 74 crystals, 83 quadrupole couplings of various elements lay typically 10% from the measured ones, and within 25% four times in five, though small ones can be far off."}, "notes": ["Spin–orbit coupling is left out, which can move the gradients at and beside Hf, Au and In. In our tests it moved some heavy elements' by next to nothing, and Bi's in Bi₂Se₃ by over half."], "caution": "Some of these results are doubtful; see the notes after them.", "structure": {"cell": {"a": 4.67, "c": 6.765}, "sites": [["Hf", "1a", 0, 0, 0], ["Zr", "1c", 0.5, 0.5, 0.5], ["Pd", "2g", 0, 0.5, 0.2422], ["Au", "2g", 0, 0.5, 0.7531], ["In", "1b", 0.5, 0.5, 0], ["In", "1d", 0, 0, 0.5]], "relaxed_in": "r²SCAN", "starting_structure": "a calculated one from the Open Quantum Materials Database"}, "values": {"sites": null}, "ground_state": {"method": "r²SCAN", "program": "dft", "energy_above_hull_meV_per_atom": 68, "magnetic_order": "none"}, "notes_on_the_results": {"notes": ["The gradients are for atoms at rest. Vzz is the tensor's principal value of largest size, in 10²¹ V/m², and η its asymmetry. C_Q is the size of eQVzz/h, for ¹⁹⁷Au, which has spin 3/2 and Q = +547 mb (Stone, IAEA, INDC(NDS)-0833, 2021). A site's number counts its element's sites in the structure's order. None is given as a value, since a gradient at Au didn't settle.", "The gradient at Au didn't settle, since its Vzz of about +0.31 changes by 0.15 on a coarser mesh of k-points.", "Vzz at other sites: Hf +2.72, Zr +0.07, Pd −1.13, In1 +0.76, In2 +2.50.", "At another element's site that isn't called unsure, a coarser mesh of k-points may change the gradient by up to a quarter, or by 0.04 × 10²¹ V/m² where it is small."]}, "run_times": {"this_property": ["r²SCAN single point with electric field gradients (8 atoms, 2,592 k-points, 800 eV cutoff): 64 s on 16 vCPUs (AMD EPYC).", "r²SCAN single point with electric field gradients (8 atoms, 1,280 k-points, 800 eV cutoff): 2.4 min on 4 vCPUs (AMD EPYC).", "Together these used 27 vCPU-minutes."]}}